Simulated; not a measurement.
{"formula": "C20H20N4O18Tb2", "space_group": "P-1", "property": "electric field gradients and quadrupole couplings", "method": {"name": "r²SCAN+rVV10", "program": "our DFT code", "known_error": "In our tests on 74 crystals, 83 quadrupole couplings of various elements lay typically 10% from the measured ones, and within 25% four times in five, though small ones can be far off."}, "notes": ["The gradients are for atoms at rest. Vzz is the tensor's principal value of largest size. A coupling is the size of eQVzz/h, for the isotope's tabulated quadrupole moment Q (Stone, IAEA, INDC(NDS)-0833, 2021). A site's number counts its element's sites in the structure's order.", "Our tests had no ²H, and no ¹⁴N in a molecule. Where water or a CH₃, NH₃ or NH₄ group turns, a measured coupling is an average, and can be far smaller.", "Any hyperfine field from the 4f moments of Tb is left out.", "The remaining notes are on the crystal's structure and ground state.", "Tb is calculated as trivalent, with its 4f electrons held in the core, so their moment and levels are left out. Its PAW file is pslibrary's, regenerated with an added f projector that was set by agreement with VASP.", "Tb's filled 4f level can really lie above the anions' bands, and narrow the gap greatly.", "The gap in r²SCAN+rVV10 is usually too narrow, unless a real 4f level lies inside it."], "caution": "Some of these results are doubtful; see the notes after them.", "values": {"sites": {"N1": {"Vzz_1e21_V_per_m2": -4.7, "asymmetry": 0.56, "Vzz_axis": "at 89° to the line to its nearest atom, an H", "isotope": "14N", "quadrupole_coupling_size_MHz": 2.32, "highest_NQR_line_MHz": 2.07}, "N2": {"Vzz_1e21_V_per_m2": -5.82, "asymmetry": 0.57, "Vzz_axis": "at 51° to its shortest bond (to C)", "isotope": "14N", "quadrupole_coupling_size_MHz": 2.88, "highest_NQR_line_MHz": 2.57}, "H1": {"Vzz_1e21_V_per_m2": 3.37, "asymmetry": 0.14, "isotope": "2H", "quadrupole_coupling_size_MHz": 0.233, "highest_NQR_line_MHz": 0.182}, "H2": {"Vzz_1e21_V_per_m2": 2.86, "asymmetry": 0.08, "isotope": "2H", "quadrupole_coupling_size_MHz": 0.198, "highest_NQR_line_MHz": 0.152}, "H3": {"Vzz_1e21_V_per_m2": 2.76, "asymmetry": 0.16, "isotope": "2H", "quadrupole_coupling_size_MHz": 0.191, "highest_NQR_line_MHz": 0.151}, "H4": {"Vzz_1e21_V_per_m2": 3.59, "asymmetry": 0.11, "isotope": "2H", "quadrupole_coupling_size_MHz": 0.248, "highest_NQR_line_MHz": 0.193}, "H5": {"Vzz_1e21_V_per_m2": 3.64, "asymmetry": 0.11, "isotope": "2H", "quadrupole_coupling_size_MHz": 0.251, "highest_NQR_line_MHz": 0.196}, "H6": {"Vzz_1e21_V_per_m2": 4.02, "asymmetry": 0.11, "isotope": "2H", "quadrupole_coupling_size_MHz": 0.278, "highest_NQR_line_MHz": 0.216}, "H7": {"Vzz_1e21_V_per_m2": 2.79, "asymmetry": 0.05, "isotope": "2H", "quadrupole_coupling_size_MHz": 0.193, "highest_NQR_line_MHz": 0.147}, "H8": {"Vzz_1e21_V_per_m2": 3.01, "asymmetry": 0.13, "isotope": "2H", "quadrupole_coupling_size_MHz": 0.208, "highest_NQR_line_MHz": 0.163}, "H9": {"Vzz_1e21_V_per_m2": 2.82, "asymmetry": 0.15, "isotope": "2H", "quadrupole_coupling_size_MHz": 0.195, "highest_NQR_line_MHz": 0.153}, "H10": {"Vzz_1e21_V_per_m2": 2.94, "asymmetry": 0.06, "isotope": "2H", "quadrupole_coupling_size_MHz": 0.203, "highest_NQR_line_MHz": 0.156}, "Tb": {"Vzz_1e21_V_per_m2": null}, "C1": {"Vzz_1e21_V_per_m2": 3.75, "asymmetry": 0.28}, "C2": {"Vzz_1e21_V_per_m2": -2.77, "asymmetry": 0.68}, "C3": {"Vzz_1e21_V_per_m2": -2.61, "asymmetry": 0.06}, "C4": {"Vzz_1e21_V_per_m2": 2.75, "asymmetry": 0.29}, "C5": {"Vzz_1e21_V_per_m2": -2.2, "asymmetry": 0.57}, "C6": {"Vzz_1e21_V_per_m2": 4.03, "asymmetry": 0.37}, "C7": {"Vzz_1e21_V_per_m2": 1.73, "asymmetry": 0.44}, "C8": {"Vzz_1e21_V_per_m2": 2.13, "asymmetry": 0.15}, "C9": {"Vzz_1e21_V_per_m2": 3.76, "asymmetry": 0.46}, "C10": {"Vzz_1e21_V_per_m2": 1.97, "asymmetry": 0.4}, "O1": {"Vzz_1e21_V_per_m2": -11.5, "asymmetry": 0.6, "isotope": "17O", "quadrupole_coupling_size_MHz": 7.1, "highest_NQR_line_MHz": 2.01}, "O2": {"Vzz_1e21_V_per_m2": -13.0, "asymmetry": 0.8, "isotope": "17O", "quadrupole_coupling_size_MHz": 8.05, "highest_NQR_line_MHz": 2.2}, "O3": {"Vzz_1e21_V_per_m2": -14.8, "asymmetry": 0.76, "isotope": "17O", "quadrupole_coupling_size_MHz": 9.15, "highest_NQR_line_MHz": 2.52}, "O4": {"Vzz_1e21_V_per_m2": -12.6, "asymmetry": 0.41, "isotope": "17O", "quadrupole_coupling_size_MHz": 7.81, "highest_NQR_line_MHz": 2.27}, "O5": {"Vzz_1e21_V_per_m2": -13.7, "asymmetry": 0.55, "isotope": "17O", "quadrupole_coupling_size_MHz": 8.49, "highest_NQR_line_MHz": 2.42}, "O6": {"Vzz_1e21_V_per_m2": -12.8, "asymmetry": 0.52, "isotope": "17O", "quadrupole_coupling_size_MHz": 7.94, "highest_NQR_line_MHz": 2.27}, "O7": {"Vzz_1e21_V_per_m2": 11.0, "asymmetry": 0.98, "isotope": "17O", "quadrupole_coupling_size_MHz": 6.81, "highest_NQR_line_MHz": 1.81}, "O8": {"Vzz_1e21_V_per_m2": -13.7, "asymmetry": 0.57, "isotope": "17O", "quadrupole_coupling_size_MHz": 8.46, "highest_NQR_line_MHz": 2.4}, "O9": {"Vzz_1e21_V_per_m2": -11.8, "asymmetry": 0.83, "isotope": "17O", "quadrupole_coupling_size_MHz": 7.27, "highest_NQR_line_MHz": 1.98}}}, "structure": {"cell": {"a": 6.427, "b": 9.505, "c": 10.811, "alpha": 100.7, "beta": 106.96, "gamma": 104.22}, "sites": [["N", "2i", 0.1675, 0.4072, 0.389], ["N", "2i", 0.2789, 0.6053, 0.3137], ["H", "2i", 0.0768, 0.1387, 0.0859], ["H", "2i", 0.1078, 0.3834, 0.181], ["H", "2i", 0.0911, 0.2974, 0.386], ["H", "2i", -0.0767, 0.3306, 0.8165], ["H", "2i", 0.178, 0.4291, 0.8841], ["H", "2i", 0.1865, 0.88, 0.9696], ["H", "2i", 0.2499, 0.4511, 0.6729], ["H", "2i", 0.4395, 0.661, 0.2177], ["H", "2i", 0.4226, 0.6508, 0.0642], ["H", "2i", 0.5109, 0.8943, 0.5026], ["Tb", "2i", 0.1701, 0.1106, 0.813], ["C", "2i", 0.0208, 0.0827, 0.4979], ["C", "2i", 0.1784, 0.4575, 0.2821], ["C", "2i", 0.2675, 0.5309, 0.5004], ["C", "2i", 0.3024, 0.5468, 0.6355], ["C", "2i", 0.3391, 0.6548, 0.4514], ["C", "2i", 0.4077, 0.0269, 0.2312], ["C", "2i", 0.4143, 0.6916, 0.7226], ["C", "2i", 0.4543, 0.7987, 0.5395], ["C", "2i", 0.4653, 0.7091, 0.8691], ["C", "2i", 0.4894, 0.8166, 0.6752], ["O", "2i", 0.0284, 0.8964, 0.6172], ["O", "2i", 0.0703, 0.3339, 0.8789], ["O", "2i", 0.0679, 0.894, 0.898], ["O", "2i", 0.1001, 0.1815, 0.6085], ["O", "2i", 0.2157, 0.9474, 0.2265], ["O", "2i", 0.3181, 0.6312, 0.9049], ["O", "2i", 0.3409, 0.1981, 0.0495], ["O", "2i", 0.4811, 0.0204, 0.8365], ["O", "2i", 0.4699, 0.3253, 0.8417]], "relaxed_in": "r²SCAN+rVV10", "starting_structure": "a measured one from the Crystallography Open Database"}, "ground_state": {"method": "r²SCAN+rVV10", "program": "our DFT code", "energy_above_hull_meV_per_atom": 126, "magnetic_order_without_4f_moments": "none"}, "notes_on_the_results": {"notes": ["In 10²¹ V/m², Vzz comes out as −7.75 (asymmetry 0.96) at Tb. That isn't given as a value, since the 4f electrons are frozen as a round shell, which leaves out their own gradient.", "By Löwdin's projections, N1's p orbital along the axis of Vzz holds 1.49 electrons, and the two across it 1.25 each on average; N2's p orbital along the axis of Vzz holds 1.51 electrons, and the two across it 1.22 each on average. These counts move charge from anions to cations, so they compare only between sites with like neighbours, and to about 0.03 electron. In our tests such counts followed large changes of a gradient, but not always those of about 10%.", "Where the asymmetry is near 1, Vzz's sign and axis say little.", "The remaining notes are on the crystal's structure and ground state.", "Its volume ends 5% smaller than in the measured structure from which it began. The calculation leaves out thermal and zero-point expansion."]}, "run_times": {"this_property": ["Our DFT code, r²SCAN+rVV10 single point with electric field gradients (64 atoms, 72 k-points): 38 s on 16 vCPUs (AMD EPYC).", "Our DFT code, r²SCAN+rVV10 single point (64 atoms, 72 k-points): 56 s on 16 vCPUs (AMD EPYC).", "Together these used 25 vCPU-minutes."]}}